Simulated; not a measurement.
{"material": "amorphous Si₀.₉Zr₀.₁O₂ on 4H-SiC", "family": "amorphous insulators on GaN and silicon carbide", "design": {"channel": "4H-SiC", "host": "Si", "guest": "Zr", "share": 0.1, "nitrogen": 0}, "what": "one cell of amorphous Si₀.₉Zr₀.₁O₂", "formula": "Zr4O76Si34", "method": "Quenched from the melt with the learned potential PET-MAD, which also gave the vibrations, and relaxed with its cell in r²SCAN (our DFT code). The gap with vibrations is from one snapshot, so its difference from the gap at rest is noisy. A gap is at Γ. It passes over one filled level for every 20 anions, and up to as many empty ones that are spread over fewer than ten atoms. The optical permittivity is from r²SCAN in VASP.", "check_against_measurements": {"summary": "Barriers for holes were compared with 18 photoemission values from three groups, mostly of simple oxides on GaN. A change of insulator within one group's values was 0.63 eV off, against 1.03 eV for predicting no change, but among the metal oxides alone it was hardly better than predicting no change. Barriers for electrons failed the same check (1.6 eV off, no better than no change), and oxynitrides, the interface's own dipole and the other properties are unchecked.", "properties": {"barrier for holes": {"bar": "missed, with an error in a change of 0.63 eV, where 0.5 was allowed and predicting no change gives 1.03", "least_change_taken_as_resolved": "0.65 eV"}}, "failed": {"barrier for electrons": "an error in a change of 1.63 eV, against a bar of 0.50 and 1.60 for predicting no change"}}, "known_limit": "Against 12 measured cases on GaN and SiC, ten of this method's conduction edges were within about 0.8 eV, as often high as low. MgO's was about 3 eV too low, and that of an oxide of Al and Ti 1.5 eV too high. So a change in the barrier for electrons between insulators was no better than predicting none.", "caveats": ["By our own rule, a cell is partly crystallised if its cations' strongest Bragg peak is over half a perfect crystal's. Glassy ones have 0.15 to 0.4 of it, and some lie between.", "The hybrid's gaps of these glasses can miss those of real films by about 2 eV either way. Silica's is 9.9 eV against a measured 8.9 (Afanas'ev and Stesmans, 2000), and MgO's barriers on GaN are 2.3 eV for holes and 0.1 for electrons, against a measured 1.2 and 2.8 (Supardan and colleagues, 2019)."], "quench_ps": 13.8, "partly_crystallised": false, "density_g_cm3": 2.437, "optical_permittivity_zz": 2.286, "gap_ev": {"r2scan": 6.134, "hse06": 7.356, "dielectric_dependent_pbe0": 9.818, "dielectric_dependent_pbe0_with_vibrations": 9.397}, "cations": {"Si": {"anions_around": 3.971, "median_bond_angstrom": 1.619}, "Zr": {"anions_around": 5.0, "median_bond_angstrom": 2.01}}, "largest_force_left_ev_angstrom": 0.027, "structure_from_learned_potential": {"lattice_angstrom": [[11.987, 0.0, 0.0], [0.0, 11.987, 0.0], [0.0, 0.0, 11.987]], "sites_fractional": [["O", 0.0645, 0.7173, 0.3], ["O", 0.3028, 0.9589, 0.8093], ["O", 0.7397, 0.3874, 0.5117], ["O", 0.2552, 0.3127, 0.7342], ["Si", 0.2459, 0.6645, 0.728], ["Si", 0.8918, 0.8914, 0.516], ["Si", 0.7525, 0.3424, 0.6382], ["Si", 0.075, 0.3615, 0.143], ["O", 0.4734, 0.1602, 0.3821], ["O", 0.9569, 0.6072, 0.6953], ["O", 0.2512, 0.8686, 0.997], ["Si", 0.723, 0.0015, 0.9069], ["O", 0.9447, 0.4942, 0.419], ["O", 0.8475, 0.5616, 0.8856], ["O", 0.6628, 0.1175, 0.8621], ["Zr", 0.1114, 0.9494, 0.029], ["Si", 0.4303, 0.2839, 0.4154], ["O", 0.3374, 0.3089, 0.1009], ["O", 0.2577, 0.7421, 0.4068], ["Si", 0.4031, 0.0412, 0.7689], ["O", 0.6879, 0.7741, 0.0557], ["Si", 0.1827, 0.0502, 0.2686], ["O", 0.418, 0.8901, 0.33], ["Si", 0.5557, 0.184, 0.9146], ["O", 0.5157, 0.6447, 0.1415], ["O", 0.5481, 0.3153, 0.8834], ["Si", 0.2866, 0.2508, 0.211], ["O", 0.0264, 0.4373, 0.245], ["O", 0.7842, 0.1953, 0.1072], ["O", 0.9807, 0.9149, 0.417], ["O", 0.3059, 0.7308, 0.8287], ["O", 0.7472, 0.6373, 0.6992], ["O", 0.8513, 0.9973, 0.869], ["Si", 0.0983, 0.2011, 0.4717], ["O", 0.3687, 0.2926, 0.5354], ["O", 0.1527, 0.2712, 0.2057], ["O", 0.4282, 0.4279, 0.7328], ["O", 0.8446, 0.0078, 0.5687], ["O", 0.059, 0.0473, 0.9101], ["Si", 0.3058, 0.8211, 0.304], ["Si", 0.6738, 0.1157, 0.1112], ["Si", 0.8959, 0.126, 0.6081], ["O", 0.6324, 0.0859, 0.2352], ["O", 0.4247, 0.5954, 0.3369], ["O", 0.9722, 0.3022, 0.0853], ["O", 0.5387, 0.3654, 0.4117], ["O", 0.3183, 0.6604, 0.6146], ["O", 0.4615, 0.8488, 0.9129], ["Si", 0.6732, 0.338, 0.4059], ["O", 0.669, 0.5478, 0.026], ["Si", 0.552, 0.3998, 0.7782], ["Si", 0.3057, 0.4263, 0.7887], ["O", 0.6843, 0.2017, 0.4095], ["O", 0.5565, 0.5843, 0.5918], ["O", 0.3386, 0.5265, 0.131], ["O", 0.7904, 0.374, 0.9805], ["O", 0.6234, 0.8074, 0.3183], ["Si", 0.1377, 0.6713, 0.4028], ["Si", 0.947, 0.0904, 0.8507], ["O", 0.8365, 0.8373, 0.2523], ["Zr", 0.9957, 0.8617, 0.2546], ["Si", 0.2913, 0.428, 0.0522], ["O", 0.3632, 0.124, 0.6716], ["Si", 0.8446, 0.5575, 0.7494], ["O", 0.8655, 0.5322, 0.1137], ["O", 0.014, 0.8412, 0.0851], ["O", 0.4444, 0.1198, 0.872], ["Si", 0.4, 0.6212, 0.2066], ["O", 0.29, 0.1142, 0.2141], ["O", 0.5007, 0.7956, 0.5004], ["O", 0.2104, 0.9159, 0.2843], ["Si", 0.3275, 0.8496, 0.8891], ["Si", 0.5492, 0.8567, 0.8084], ["O", 0.7882, 0.8184, 0.465], ["O", 0.973, 0.173, 0.5073], ["Si", 0.536, 0.8731, 0.3968], ["O", 0.9006, 0.2026, 0.91], ["O", 0.1789, 0.1883, 0.5772], ["O", 0.0705, 0.6796, 0.5168], ["O", 0.7075, 0.0053, 0.0414], ["Si", 0.2933, 0.2317, 0.6313], ["Si", 0.8598, 0.2665, 0.0203], ["Zr", 0.8462, 0.5103, 0.2802], ["Si", 0.5976, 0.1087, 0.3635], ["Si", 0.6139, 0.6221, 0.7081], ["Si", 0.6271, 0.6653, 0.0741], ["O", 0.5691, 0.1768, 0.0491], ["O", 0.1642, 0.5379, 0.3873], ["O", 0.6262, 0.3361, 0.686], ["O", 0.5564, 0.7372, 0.7482], ["Si", 0.7536, 0.7774, 0.3396], ["O", 0.1443, 0.1134, 0.3794], ["O", 0.155, 0.4309, 0.0601], ["Si", 0.7977, 0.5078, 0.9999], ["O", 0.2289, 0.5332, 0.7605], ["O", 0.3385, 0.3112, 0.3195], ["O", 0.9702, 0.1104, 0.72], ["O", 0.6016, 0.5232, 0.8025], ["O", 0.8017, 0.2175, 0.6373], ["Si", 0.0631, 0.4473, 0.3796], ["O", 0.9453, 0.821, 0.6205], ["O", 0.3233, 0.4291, 0.9228], ["O", 0.129, 0.731, 0.7154], ["O", 0.6697, 0.8931, 0.8503], ["Zr", 0.4348, 0.6471, 0.5003], ["O", 0.592, 0.9915, 0.4294], ["O", 0.0799, 0.029, 0.1823], ["Si", 0.0206, 0.7108, 0.6374], ["O", 0.7654, 0.6438, 0.3237], ["O", 0.8279, 0.4284, 0.7097], ["O", 0.103, 0.3292, 0.4282], ["O", 0.7318, 0.3929, 0.2978], ["O", 0.5014, 0.9564, 0.7276], ["O", 0.3243, 0.7357, 0.2012]]}, "structure_after_r2scan": {"lattice_angstrom": [[12.259, -0.012, 0.168], [-0.012, 11.961, -0.217], [0.168, -0.217, 11.788]], "sites_fractional": [["O", 0.0751, 0.7127, 0.2974], ["O", 0.2942, 0.9741, 0.8242], ["O", 0.7313, 0.3891, 0.5112], ["O", 0.2557, 0.3201, 0.7349], ["Si", 0.2467, 0.6715, 0.7293], ["Si", 0.897, 0.8965, 0.5201], ["Si", 0.7524, 0.351, 0.6389], ["Si", 0.0773, 0.3531, 0.1456], ["O", 0.4744, 0.1522, 0.3772], ["O", 0.9483, 0.625, 0.6997], ["O", 0.246, 0.8729, 0.0081], ["Si", 0.7166, 0.0133, 0.8858], ["O", 0.9481, 0.4884, 0.4295], ["O", 0.8493, 0.5683, 0.8938], ["O", 0.6594, 0.1324, 0.8539], ["Zr", 0.103, 0.9464, 0.0237], ["Si", 0.4304, 0.2771, 0.4093], ["O", 0.3329, 0.2988, 0.0892], ["O", 0.2586, 0.7429, 0.4107], ["Si", 0.3957, 0.0472, 0.7725], ["O", 0.6244, 0.7433, 0.9636], ["Si", 0.1899, 0.0417, 0.2677], ["O", 0.429, 0.8759, 0.3307], ["Si", 0.5529, 0.1933, 0.916], ["O", 0.5088, 0.6286, 0.1302], ["O", 0.5425, 0.3257, 0.893], ["Si", 0.2863, 0.2424, 0.2032], ["O", 0.0318, 0.4333, 0.2505], ["O", 0.781, 0.1963, 0.1067], ["O", 0.9831, 0.9138, 0.4154], ["O", 0.3038, 0.745, 0.8284], ["O", 0.7391, 0.6462, 0.7167], ["O", 0.8412, 0.0046, 0.8414], ["Si", 0.1034, 0.2034, 0.472], ["O", 0.3663, 0.2881, 0.5313], ["O", 0.155, 0.2646, 0.2044], ["O", 0.431, 0.4274, 0.7326], ["O", 0.848, 0.0164, 0.5673], ["O", 0.0452, 0.0345, 0.9021], ["Si", 0.3133, 0.8161, 0.3076], ["Si", 0.6726, 0.1168, 0.1049], ["Si", 0.9, 0.1359, 0.6039], ["O", 0.6343, 0.0779, 0.2288], ["O", 0.4304, 0.5945, 0.3398], ["O", 0.9726, 0.293, 0.0951], ["O", 0.5368, 0.3599, 0.4069], ["O", 0.3204, 0.6636, 0.6137], ["O", 0.453, 0.8688, 0.9184], ["Si", 0.6694, 0.3346, 0.4036], ["O", 0.686, 0.5447, 0.0493], ["Si", 0.5493, 0.4063, 0.7857], ["Si", 0.309, 0.4332, 0.789], ["O", 0.6799, 0.1984, 0.4082], ["O", 0.5615, 0.5794, 0.5997], ["O", 0.332, 0.5129, 0.1445], ["O", 0.8053, 0.3767, 0.9854], ["O", 0.6361, 0.7975, 0.3219], ["Si", 0.1425, 0.6725, 0.4045], ["Si", 0.9439, 0.089, 0.8414], ["O", 0.8437, 0.8164, 0.2538], ["Zr", 0.9989, 0.8497, 0.2537], ["Si", 0.2883, 0.421, 0.0533], ["O", 0.356, 0.1261, 0.6741], ["Si", 0.8403, 0.5706, 0.7559], ["O", 0.8799, 0.5336, 0.124], ["O", 0.0105, 0.8354, 0.0796], ["O", 0.4445, 0.1292, 0.8726], ["Si", 0.3998, 0.612, 0.2086], ["O", 0.2893, 0.1061, 0.202], ["O", 0.5099, 0.7917, 0.5044], ["O", 0.2252, 0.914, 0.2902], ["Si", 0.3234, 0.8628, 0.8963], ["Si", 0.5385, 0.8627, 0.809], ["O", 0.795, 0.8208, 0.4738], ["O", 0.9776, 0.1777, 0.5004], ["Si", 0.5434, 0.8651, 0.3972], ["O", 0.9032, 0.1998, 0.9116], ["O", 0.177, 0.1907, 0.5808], ["O", 0.0686, 0.6862, 0.5174], ["O", 0.7051, 0.0092, 0.0237], ["Si", 0.2908, 0.2326, 0.6311], ["Si", 0.8633, 0.2655, 0.0252], ["Zr", 0.8513, 0.5013, 0.2909], ["Si", 0.5974, 0.1028, 0.36], ["Si", 0.6087, 0.6279, 0.7199], ["Si", 0.6049, 0.6466, 0.0406], ["O", 0.5701, 0.1815, 0.0514], ["O", 0.1653, 0.5378, 0.392], ["O", 0.6314, 0.3428, 0.6964], ["O", 0.5409, 0.7412, 0.7459], ["Si", 0.7619, 0.768, 0.35], ["O", 0.1535, 0.1134, 0.3789], ["O", 0.1546, 0.4199, 0.0581], ["Si", 0.811, 0.5105, 0.0112], ["O", 0.2358, 0.5409, 0.7637], ["O", 0.3433, 0.3015, 0.3118], ["O", 0.9752, 0.1212, 0.7132], ["O", 0.5901, 0.5328, 0.8178], ["O", 0.808, 0.229, 0.6352], ["Si", 0.0667, 0.4467, 0.3862], ["O", 0.953, 0.8351, 0.6265], ["O", 0.3256, 0.438, 0.9246], ["O", 0.1292, 0.7323, 0.7187], ["O", 0.659, 0.909, 0.826], ["Zr", 0.4457, 0.6433, 0.5077], ["O", 0.5944, 0.9875, 0.4263], ["O", 0.0852, 0.0145, 0.188], ["Si", 0.0213, 0.7209, 0.6421], ["O", 0.7731, 0.6335, 0.346], ["O", 0.8255, 0.4426, 0.7063], ["O", 0.1114, 0.331, 0.4313], ["O", 0.7341, 0.3864, 0.2961], ["O", 0.484, 0.9551, 0.725], ["O", 0.3279, 0.7267, 0.2023]]}, "run_times": ["r²SCAN and HSE06 on the channel's crystal in our DFT code (8 atoms): 8 s on 16 vCPUs (Intel Xeon).", "melt, quench and vibrations of the glass with PET-MAD, 6 runs (114 atoms): 2,374 to 2,482 s each on 4 vCPUs (AMD EPYC).", "r²SCAN relaxation of the glass in our DFT code, 6 runs (114 atoms): 124 to 277 s each on 16 vCPUs (AMD EPYC, Intel Xeon).", "levels of the glass in our DFT code, once with HSE06 and twice with dielectric-dependent PBE0, 6 runs (114 atoms): 188 to 464 s each on 16 vCPUs (AMD EPYC, Intel Xeon).", "melt and quench of the insulator on the channel with PET-MAD, 10 runs (288 atoms): 868 to 1,802 s each on 16 vCPUs (AMD EPYC, Intel Xeon).", "r²SCAN relaxation of the stack in our DFT code, 10 runs (384 atoms): 182 to 245 s each on 16 vCPUs (AMD EPYC)."]}